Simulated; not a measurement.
{"formula": "Hf6ZrNb", "space_group": "Amm2", "property": "electric field gradients and quadrupole couplings", "method": {"name": "r²SCAN", "program": "dft", "known_error": "In our tests on 74 crystals, 83 quadrupole couplings of various elements lay typically 10% from the measured ones, and within 25% four times in five, though small ones can be far off."}, "notes": ["The gradients are for atoms at rest. Vzz is the tensor's principal value of largest size. A coupling is the size of eQVzz/h, for the isotope's tabulated quadrupole moment Q (Stone, IAEA, INDC(NDS)-0833, 2021). A site's number counts its element's sites in the structure's order.", "Spin–orbit coupling is left out, which can move the gradients at and beside Hf. In our tests it moved some heavy elements' by next to nothing, and Bi's in Bi₂Se₃ by over half."], "caution": "Some of these results are doubtful; see the notes after them.", "values": {"sites": {"Hf1": {"Vzz_1e21_V_per_m2": 3.52, "asymmetry": 0.31, "isotope": "177Hf", "quadrupole_coupling_size_MHz": 287, "highest_NQR_line_MHz": 60.9}, "Hf2": {"Vzz_1e21_V_per_m2": -8.44, "asymmetry": 0.01, "isotope": "177Hf", "quadrupole_coupling_size_MHz": 688, "highest_NQR_line_MHz": 147}, "Hf3": {"Vzz_1e21_V_per_m2": -7.93, "asymmetry": 0.54, "isotope": "177Hf", "quadrupole_coupling_size_MHz": 646, "highest_NQR_line_MHz": 134}, "Hf4": {"Vzz_1e21_V_per_m2": 9.46, "asymmetry": 0.69, "isotope": "177Hf", "quadrupole_coupling_size_MHz": 771, "highest_NQR_line_MHz": 157}, "Zr": {"Vzz_1e21_V_per_m2": -0.99, "asymmetry": 0.85, "isotope": "91Zr", "quadrupole_coupling_size_MHz": 4.22, "highest_NQR_line_MHz": 1.14}, "Nb": {"Vzz_1e21_V_per_m2": 3.5, "asymmetry": 0.05, "Vzz_axis": "along b", "isotope": "93Nb", "quadrupole_coupling_size_MHz": 27.1, "highest_NQR_line_MHz": 4.51}}}, "structure": {"cell": {"a": 4.699, "b": 7.892, "c": 9.443}, "sites": [["Hf", "2a", 0, 0, 0], ["Hf", "2a", 0, 0, 0.4436], ["Hf", "4d", 0, 0.2129, 0.7139], ["Hf", "4e", 0.5, 0.2208, 0.9396], ["Zr", "2b", 0.5, 0, 0.2117], ["Nb", "2b", 0.5, 0, 0.6557]], "relaxed_in": "r²SCAN", "starting_structure": "a calculated one from the Alexandria database"}, "ground_state": {"method": "r²SCAN", "program": "dft", "energy_above_hull_meV_per_atom": 85, "magnetic_order": "none"}, "notes_on_the_results": {"notes": ["By Löwdin's projections, Nb's d orbitals hold 4.53 electrons, and dxy + dx²−y² − (dxz + dyz)/2 − dz² is −0.05, with z along the axis of Vzz. These counts move charge from anions to cations, so they compare only between sites with like neighbours, and to about 0.03 electron. A positive imbalance makes Vzz more positive, but uneven p orbitals, which aren't counted, often outweigh it.", "At Hf1, Hf2, Hf3, Hf4 and Zr, a coarser mesh of k-points may change the gradient by up to a quarter, or by 0.04 × 10²¹ V/m² where it is small.", "Where the asymmetry is near 1, Vzz's sign and axis say little."]}, "run_times": {"this_property": ["r²SCAN single point with electric field gradients, 2 runs (8 atoms): 54 s (1,134 k-points) and 1.8 min (2,420 k-points) on 16 vCPUs (Intel Xeon).", "r²SCAN single point (8 atoms, 512 k-points): 2.2 min on 4 vCPUs (Intel Xeon).", "Together these used 51 vCPU-minutes."]}}